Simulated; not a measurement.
{"material": "amorphous PrScO₃ on GaN", "family": "amorphous insulators on GaN and silicon carbide", "design": {"channel": "GaN", "host": "Sc", "guest": "Pr", "share": 0.5, "nitrogen": 0}, "what": "one cell of amorphous PrScO₃", "formula": "Pr20Sc20O60", "method": "Quenched from the melt with the learned potential PET-MAD, which also gave the vibrations, and relaxed with its cell in r²SCAN (our DFT code). The gap with vibrations is from one snapshot, so its difference from the gap at rest is noisy. A gap is at Γ. It passes over one filled level for every 20 anions, and up to as many empty ones that are spread over fewer than ten atoms. The optical permittivity is from r²SCAN in VASP.", "check_against_measurements": {"summary": "Barriers for holes were compared with 18 photoemission values from three groups, mostly of simple oxides on GaN. A change of insulator within one group's values was 0.63 eV off, against 1.03 eV for predicting no change, but among the metal oxides alone it was hardly better than predicting no change. Barriers for electrons failed the same check (1.6 eV off, no better than no change), and oxynitrides, the interface's own dipole and the other properties are unchecked.", "properties": {"barrier for holes": {"bar": "missed, with an error in a change of 0.63 eV, where 0.5 was allowed and predicting no change gives 1.03", "least_change_taken_as_resolved": "0.65 eV"}}, "failed": {"barrier for electrons": "an error in a change of 1.63 eV, against a bar of 0.50 and 1.60 for predicting no change"}}, "known_limit": "Against 12 measured cases on GaN and SiC, ten of this method's conduction edges were within about 0.8 eV, as often high as low. MgO's was about 3 eV too low, and that of an oxide of Al and Ti 1.5 eV too high. So a change in the barrier for electrons between insulators was no better than predicting none. Where our DFT code holds a lanthanide's 4f shell in the core, it uses pslibrary's PAW files with an added f projector. That projector was set by agreement with VASP, so a repeat in VASP isn't wholly independent.", "caveats": ["The learned potential treated Pr as La. DFT has Pr with its 4f shell in the core, so the edges leave out any 4f levels.", "By our own rule, a cell is partly crystallised if its cations' strongest Bragg peak is over half a perfect crystal's. Glassy ones have 0.15 to 0.4 of it, and some lie between.", "The hybrid's gaps of these glasses can miss those of real films by about 2 eV either way. Silica's is 9.9 eV against a measured 8.9 (Afanas'ev and Stesmans, 2000), and MgO's barriers on GaN are 2.3 eV for holes and 0.1 for electrons, against a measured 1.2 and 2.8 (Supardan and colleagues, 2019)."], "quench_ps": 14.4, "partly_crystallised": false, "density_g_cm3": 5.129, "optical_permittivity_zz": 4.05, "gap_ev": {"r2scan": 3.772, "hse06": 4.741, "dielectric_dependent_pbe0": 5.46, "dielectric_dependent_pbe0_with_vibrations": 5.288}, "cations": {"Pr": {"anions_around": 6.5, "median_bond_angstrom": 2.438}, "Sc": {"anions_around": 5.45, "median_bond_angstrom": 2.092}}, "largest_force_left_ev_angstrom": 0.015, "structure_from_learned_potential": {"lattice_angstrom": [[11.549, 0.0, 0.0], [0.0, 11.549, 0.0], [0.0, 0.0, 11.549]], "sites_fractional": [["Pr", 0.8582, 0.5121, 0.4457], ["Pr", 0.4063, 0.3128, 0.154], ["Pr", 0.4156, 0.0131, 0.0376], ["Sc", 0.1642, 0.7121, 0.8019], ["Sc", 0.1533, 0.3916, 0.3231], ["O", 0.2961, 0.3347, 0.9615], ["O", 0.5887, 0.9712, 0.1334], ["Pr", 0.3186, 0.1509, 0.447], ["O", 0.4805, 0.8173, 0.9693], ["O", 0.0415, 0.8334, 0.0912], ["O", 0.4197, 0.5474, 0.6015], ["O", 0.8093, 0.5675, 0.974], ["O", 0.625, 0.1665, 0.6072], ["Pr", 0.6255, 0.5353, 0.6455], ["O", 0.2223, 0.4352, 0.5063], ["O", 0.8413, 0.6315, 0.6255], ["O", 0.2299, 0.5168, 0.1992], ["O", 0.6169, 0.7338, 0.636], ["Sc", 0.5618, 0.0155, 0.5396], ["O", 0.8101, 0.8034, 0.1025], ["Sc", 0.8734, 0.4574, 0.0878], ["O", 0.5167, 0.0972, 0.3913], ["Pr", 0.6297, 0.4266, 0.9413], ["O", 0.3059, 0.9432, 0.4209], ["Sc", 0.2369, 0.2021, 0.8696], ["O", 0.4109, 0.8317, 0.7079], ["Sc", 0.5375, 0.7621, 0.8072], ["Pr", 0.8213, 0.8162, 0.7202], ["O", 0.528, 0.8633, 0.433], ["O", 0.1464, 0.0955, 0.0099], ["O", 0.0503, 0.5237, 0.3923], ["O", 0.1189, 0.2274, 0.4045], ["O", 0.2153, 0.6943, 0.4238], ["Sc", 0.6436, 0.8288, 0.0487], ["O", 0.2623, 0.6217, 0.9222], ["Sc", 0.3883, 0.4421, 0.4521], ["Sc", 0.6088, 0.2571, 0.4348], ["Sc", 0.4289, 0.9459, 0.3001], ["O", 0.9903, 0.7194, 0.8497], ["O", 0.5089, 0.4844, 0.1026], ["Pr", 0.9493, 0.1951, 0.9738], ["O", 0.7821, 0.3041, 0.0515], ["O", 0.4545, 0.2994, 0.5279], ["O", 0.5761, 0.3403, 0.2847], ["O", 0.7522, 0.1755, 0.371], ["Pr", 0.9308, 0.5191, 0.782], ["Pr", 0.3955, 0.7341, 0.5229], ["Sc", 0.0794, 0.9406, 0.9603], ["O", 0.9472, 0.0012, 0.8657], ["O", 0.6074, 0.6953, 0.162], ["Pr", 0.8611, 0.0343, 0.4554], ["O", 0.1358, 0.5347, 0.724], ["O", 0.1944, 0.7384, 0.6351], ["Pr", 0.691, 0.1548, 0.1752], ["O", 0.3188, 0.3277, 0.3312], ["O", 0.0815, 0.3156, 0.1726], ["O", 0.1798, 0.0373, 0.6241], ["O", 0.0039, 0.5835, 0.0993], ["O", 0.9381, 0.1494, 0.6103], ["Sc", 0.3124, 0.9697, 0.7272], ["Sc", 0.0268, 0.0415, 0.7132], ["Sc", 0.9164, 0.8996, 0.2116], ["O", 0.333, 0.0915, 0.2207], ["O", 0.1863, 0.8904, 0.8381], ["O", 0.0254, 0.9698, 0.3362], ["O", 0.3583, 0.8389, 0.1844], ["Pr", 0.1293, 0.8792, 0.4922], ["Sc", 0.9223, 0.706, 0.0109], ["Pr", 0.7856, 0.2691, 0.6614], ["Sc", 0.5945, 0.5181, 0.2599], ["O", 0.5307, 0.5896, 0.8339], ["O", 0.5219, 0.3552, 0.7821], ["O", 0.966, 0.9112, 0.6107], ["O", 0.2918, 0.2832, 0.7186], ["O", 0.0753, 0.1998, 0.7997], ["O", 0.9095, 0.0687, 0.1413], ["O", 0.6966, 0.6381, 0.3993], ["O", 0.5297, 0.1937, 0.0603], ["O", 0.7514, 0.4263, 0.7767], ["Pr", 0.1532, 0.4617, 0.0249], ["Pr", 0.1149, 0.1208, 0.2224], ["Pr", 0.1061, 0.2895, 0.6085], ["Sc", 0.1447, 0.582, 0.5428], ["O", 0.4611, 0.5651, 0.3574], ["O", 0.365, 0.0863, 0.8477], ["O", 0.7047, 0.3875, 0.5185], ["O", 0.7823, 0.5157, 0.2294], ["O", 0.7747, 0.876, 0.3356], ["O", 0.6925, 0.8172, 0.8735], ["Pr", 0.4065, 0.6706, 0.0924], ["Pr", 0.1196, 0.6828, 0.2464], ["O", 0.9419, 0.4003, 0.6095], ["Pr", 0.3478, 0.4779, 0.7816], ["Sc", 0.4615, 0.2233, 0.6898], ["Sc", 0.6807, 0.7965, 0.4686], ["Sc", 0.7711, 0.6987, 0.2469], ["O", 0.9381, 0.7286, 0.2954], ["O", 0.7222, 0.937, 0.5707], ["O", 0.417, 0.0649, 0.6168], ["O", 0.9813, 0.3907, 0.9462]]}, "structure_after_r2scan": {"lattice_angstrom": [[11.846, -0.359, 0.072], [-0.359, 11.421, 0.274], [0.072, 0.274, 11.21]], "sites_fractional": [["Pr", 0.8587, 0.5321, 0.4363], ["Pr", 0.4003, 0.2994, 0.1316], ["Pr", 0.3871, 0.9789, 0.0252], ["Sc", 0.1799, 0.7154, 0.8177], ["Sc", 0.1562, 0.3826, 0.3132], ["O", 0.2874, 0.3386, 0.9551], ["O", 0.5658, 0.9749, 0.1371], ["Pr", 0.3324, 0.1525, 0.4337], ["O", 0.4804, 0.8117, 0.9683], ["O", 0.0411, 0.8306, 0.1057], ["O", 0.4183, 0.5555, 0.5897], ["O", 0.8144, 0.5693, 0.9626], ["O", 0.6138, 0.1649, 0.6226], ["Pr", 0.6175, 0.5271, 0.6356], ["O", 0.2167, 0.4326, 0.4951], ["O", 0.8629, 0.6412, 0.6168], ["O", 0.2262, 0.5303, 0.1963], ["O", 0.6397, 0.7279, 0.6443], ["Sc", 0.5497, 0.0037, 0.5623], ["O", 0.8073, 0.8071, 0.0989], ["Sc", 0.868, 0.4563, 0.0852], ["O", 0.5202, 0.0919, 0.3932], ["Pr", 0.6283, 0.4116, 0.9366], ["O", 0.3004, 0.9412, 0.4204], ["Sc", 0.2351, 0.1983, 0.8652], ["O", 0.4611, 0.8702, 0.6855], ["Sc", 0.5468, 0.7629, 0.8043], ["Pr", 0.8156, 0.8109, 0.7158], ["O", 0.5201, 0.8584, 0.4324], ["O", 0.162, 0.0836, 0.0138], ["O", 0.0447, 0.5042, 0.37], ["O", 0.1321, 0.2078, 0.4059], ["O", 0.177, 0.6977, 0.4568], ["Sc", 0.637, 0.8383, 0.0496], ["O", 0.2747, 0.6153, 0.9278], ["Sc", 0.3832, 0.4464, 0.4441], ["Sc", 0.6087, 0.2545, 0.4369], ["Sc", 0.4344, 0.9475, 0.2956], ["O", 0.0085, 0.729, 0.8581], ["O", 0.5075, 0.4793, 0.0902], ["Pr", 0.9595, 0.1943, 0.9939], ["O", 0.7903, 0.2922, 0.0581], ["O", 0.4591, 0.3081, 0.5193], ["O", 0.5734, 0.3242, 0.2731], ["O", 0.7512, 0.1822, 0.3798], ["Pr", 0.9332, 0.5254, 0.7799], ["Pr", 0.373, 0.7448, 0.5256], ["Sc", 0.0899, 0.9305, 0.9643], ["O", 0.955, 0.9921, 0.8824], ["O", 0.6025, 0.6955, 0.1603], ["Pr", 0.8622, 0.0378, 0.448], ["O", 0.1443, 0.5607, 0.7235], ["O", 0.2409, 0.8009, 0.6689], ["Pr", 0.6695, 0.1624, 0.1797], ["O", 0.3197, 0.3333, 0.317], ["O", 0.0964, 0.2975, 0.1613], ["O", 0.1698, 0.0399, 0.6568], ["O", 0.0017, 0.5812, 0.1001], ["O", 0.9329, 0.1573, 0.6083], ["Sc", 0.3154, 0.9612, 0.7273], ["Sc", 0.0113, 0.0488, 0.7222], ["Sc", 0.9155, 0.8935, 0.2182], ["O", 0.3447, 0.0924, 0.2106], ["O", 0.2319, 0.8803, 0.8903], ["O", 0.0266, 0.9519, 0.3471], ["O", 0.3457, 0.831, 0.1906], ["Pr", 0.1233, 0.8846, 0.5143], ["Sc", 0.9207, 0.708, 0.0144], ["Pr", 0.7848, 0.2718, 0.647], ["Sc", 0.59, 0.5041, 0.2459], ["O", 0.5291, 0.5872, 0.8279], ["O", 0.518, 0.3647, 0.7715], ["O", 0.9564, 0.9222, 0.6133], ["O", 0.2891, 0.2885, 0.7097], ["O", 0.0719, 0.2051, 0.8086], ["O", 0.9285, 0.066, 0.1624], ["O", 0.6842, 0.636, 0.4091], ["O", 0.5488, 0.2314, 0.0326], ["O", 0.7553, 0.4213, 0.7659], ["Pr", 0.1486, 0.4645, 0.0225], ["Pr", 0.1272, 0.1003, 0.2274], ["Pr", 0.111, 0.2756, 0.6042], ["Sc", 0.1138, 0.5485, 0.5408], ["O", 0.453, 0.5616, 0.3254], ["O", 0.369, 0.0965, 0.8426], ["O", 0.7092, 0.3929, 0.507], ["O", 0.7691, 0.5184, 0.2224], ["O", 0.773, 0.8748, 0.3327], ["O", 0.6905, 0.8271, 0.8751], ["Pr", 0.4025, 0.6553, 0.1117], ["Pr", 0.1087, 0.681, 0.2537], ["O", 0.9734, 0.4217, 0.6005], ["Pr", 0.3533, 0.4808, 0.7849], ["Sc", 0.4537, 0.2227, 0.6945], ["Sc", 0.6694, 0.7988, 0.4683], ["Sc", 0.7549, 0.6998, 0.2472], ["O", 0.9204, 0.7089, 0.3034], ["O", 0.7178, 0.942, 0.5679], ["O", 0.4022, 0.0749, 0.6097], ["O", 0.9778, 0.397, 0.9475]]}, "run_times": ["r²SCAN and HSE06 on the channel's crystal in our DFT code (4 atoms): 11 s on 16 vCPUs (Intel Xeon).", "melt, quench and vibrations of the glass with PET-MAD, 6 runs (100 atoms): 1,137 to 1,873 s each on 4 vCPUs (AMD EPYC).", "r²SCAN relaxation of the glass in our DFT code, 6 runs (100 atoms): 217 to 840 s each on 16 vCPUs (Intel Xeon).", "levels of the glass in our DFT code, once with HSE06 and twice with dielectric-dependent PBE0, 6 runs (100 atoms): 319 to 1,586 s each on 16 vCPUs (Intel Xeon).", "melt and quench of the insulator on the channel with PET-MAD, 10 runs (282 atoms): 1,145 to 1,337 s each on 16 vCPUs (AMD EPYC).", "r²SCAN relaxation of the stack in our DFT code, 10 runs (372 atoms): 489 to 1,233 s each on 16 vCPUs (Intel Xeon)."]}